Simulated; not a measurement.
{"formula": "V3MoO6", "space_group": "R3", "property": "a calculation that gave no result", "of": {"calculation": "the spins' linear response", "settings": {"transition": "Néel", "functional": "r2SCAN"}}, "method": {"name": "the spins' linear response, for the crystal as relaxed in r²SCAN+U (U = 1 eV on V and 2.7 eV on Mo)", "program": "our DFT code"}, "notes": ["The remaining notes are on the crystal's structure and ground state.", "The gap in r²SCAN+U may be too narrow, but a U on Mo or W can also open a gap in a crystal that is really a metal.", "r²SCAN+U can choose the wrong magnetic order, or give one to a crystal that really has none.", "In r²SCAN+U, our DFT code puts Mo₂O₃, of which our lists have no measured sample, 0.2 eV per Mo below a mixture of Mo and MoO₂, while VASP, whose U acts on differently defined d orbitals, puts it 0.1 above. So the energy of a reaction in which trivalent Mo changes its valence is unsure by a few tenths of an eV per Mo, which can bear on the energy above the hull."], "structure": {"cell": {"a": 5.098, "c": 14.123}, "sites": [["V", "3a", 0, 0, 0], ["V", "3a", 0, 0, 0.1992], ["V", "3a", 0, 0, 0.5005], ["Mo", "3a", 0, 0, 0.6973], ["O", "9b", 0.0048, 0.687, 0.5975], ["O", "9b", 0.0143, 0.3066, 0.1011]], "relaxed_in": "r²SCAN+U (U = 1 eV on V and 2.7 eV on Mo)", "starting_structure": "a calculated one from the Materials Project"}, "ground_state": {"method": "r²SCAN+U", "program": "our DFT code", "energy_above_hull_meV_per_atom": 13, "magnetic_order": "antiferromagnetic"}, "notes_on_the_results": {"notes": ["The calculation in r²SCAN gave no ordering temperature. The response leaves out the U with which the crystal was relaxed. In this calculation its electrons settled in a metallic state, which is probably not their lowest, so there are no values."]}, "run_times": {"this_calculation": ["Our DFT code, r²SCAN single point (20 atoms, 81 k-points, spin-polarised, light settings): 27 s on 4 vCPUs (AMD EPYC)."]}}